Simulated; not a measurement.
{"material": "amorphous SiO₂/largely crystalline HfO₂ with an oxide layer of 75% Be and 25% Ta", "family": "dipole layers between amorphous silica and largely crystalline hafnia", "design": {"dopant": "Be", "codopant": "Ta", "share": 25}, "added_cations_1e14_per_cm2": {"Be": 5.44, "Ta": 1.81}, "method": "Learned potentials made this structure. NEP89 quenched the two films, and PET-MAD relaxed them, and then, with every mass set to 25 u, melted the middle of the stack at 5000 K, held it at 3200 K for 4.5 ps, cooled it to 1400 K in 9 ps and then to 100 K, and relaxed it. r²SCAN at 500 eV (PAW, Γ point, dipole correction) then relaxed it for up to 12 steps, towards 0.12 eV/Å. Atoms tagged 0 stayed where the potentials put them, and those tagged 2 moved as one body. The undoped stacks' and crystalline oxides' values were calculated beforehand in the DFT code, with the same PAW files. A threshold shift is the vacuum step of a blank, which is the same stack with a layer of HfO₂, less this stack's.", "check_against_measurements": "This method missed its check: for six elements, differences between mean shifts were 0.32 V off, where 0.25 was allowed and predicting no change gives 0.44. That supports a large change's direction, and not its size. The other quantities are unchecked. No measured shift was compared for Be.", "limits": "There is no silicon channel, gate metal or fixed charge, and the layer was put at the interface by hand. The potentials have no explicit long-range electrostatics. PET-MAD's energies favour large dipoles more than r²SCAN's do, so it probably exaggerates differences between layers. The slab's free faces can set its gap. The melt's height is fixed by an assumed volume for each oxide, which the added thickness mostly repeats.", "note": "This is one small glass. Its step scatters from glass to glass by 0.6 to 1.2 V, depending on the layer, so only the mean of many is a prediction. A state's shares are as the DFT code divides it among the atoms, and another division would give other shares.", "zero_of_the_shifts": "The blank only adds HfO₂ to HfO₂, which should shift nothing, yet its vacuum step lies 0.26 ± 0.05 V from that of the stack with no layer, for an unknown cause. So the zero of these shifts is unsure by about that much, and those from the blank were mostly more negative than the measured ones.", "threshold_shift_of_all_cells_V": {"mean": 0.172, "standard_error": 0.075, "cells": 128, "mean_from_the_stack_with_no_layer": 0.437}, "r2SCAN": {"vacuum_step_hafnia_less_silica_eV": -1.557, "slab_gap_eV": 4.106, "highest_filled_state_shares": {"O": 0.93, "Si": 0.01, "Hf": 0.03, "Be": 0.03, "Ta": 0.0}, "lowest_empty_state_shares": {"O": 0.4, "Si": 0.0, "Hf": 0.6, "Be": 0.0, "Ta": 0.0}, "threshold_shift_V": -0.027, "largest_force_left_eV_per_angstrom": 0.201, "dopants": {"Be": {"effective_coordination_number": 3.54, "oxygen_bond_angstrom": 1.624, "share_of_its_oxygens_on_Si": 0.5, "share_of_its_oxygens_on_Hf": 0.44}, "Ta": {"effective_coordination_number": 4.29, "oxygen_bond_angstrom": 1.898, "share_of_its_oxygens_on_Si": 0.56, "share_of_its_oxygens_on_Hf": 0.22}}, "Si_O_Si_bridges": 40, "oxygens_on_one_Si": 16, "O_O_bonds": 0}, "structure_from_the_learned_potentials": {"cell_angstrom": [10.5, 10.5, 28.0], "elements": "O O Si O O O O Si O O O Si O O O Si O Si Si O O O O O O O Si O Si Si O O O Si O O Si O Si O Si O O O O Si O O Si O Si O O O O Si O O Si O O Si Si O O Si Si O Si Si O O O Hf O Hf O Hf Hf Hf Hf Hf O O O O O Hf O O O O O O O Hf O Hf O Hf O Hf O O Hf O Hf O Hf O O O Hf O O O O Hf O O O O O Hf O Hf Hf O O O Hf O Hf O O O O Hf O Hf O O O O O O Be O O Be Be Ta O O Be O O O Be Be Ta O O", "tags": "0111011001111001111101001101100101010000011001100000110001111011000011011112221212222212111212112221222111221211112221221212112112111111222221211111111111111111111", "positions_angstrom": [[8.967, 6.445, 8.278], [8.036, 10.324, 12.562], [1.58, 3.675, 12.014], [5.062, 6.88, 9.819], [9.405, 0.626, 8.164], [8.147, 5.307, 12.417], [9.318, 4.822, 10.357], [9.169, 3.607, 6.409], [5.308, 5.463, 5.45], [5.963, 10.484, 13.905], [5.902, 9.18, 11.315], [5.067, 10.02, 15.158], [0.186, 4.238, 12.612], [7.286, 8.563, 8.041], [1.901, 3.538, 7.691], [8.822, 0.822, 11.569], [8.027, 0.518, 10.162], [2.013, 4.348, 9.09], [9.418, 10.394, 9.548], [2.748, 9.383, 9.751], [4.008, 9.13, 7.53], [3.586, 4.792, 9.28], [6.119, 5.39, 7.882], [0.86, 5.498, 8.951], [3.624, 0.227, 11.615], [2.553, 7.554, 15.938], [3.455, 10.267, 8.526], [7.064, 4.952, 14.722], [2.81, 9.328, 11.396], [6.698, 5.622, 6.331], [3.082, 10.198, 5.368], [10.27, 0.351, 10.877], [2.336, 0.606, 7.702], [6.432, 10.335, 12.364], [7.866, 4.524, 5.984], [8.953, 7.736, 12.714], [9.377, 0.523, 6.537], [7.292, 7.122, 5.975], [1.704, 3.716, 6.088], [3.676, 7.601, 5.235], [1.979, 0.696, 6.107], [1.57, 9.135, 12.362], [6.266, 6.936, 12.325], [3.804, 6.419, 7.415], [4.608, 0.813, 9.048], [4.357, 3.595, 12.235], [5.992, 1.165, 11.538], [8.884, 2.026, 6.084], [8.414, 7.812, 8.952], [9.402, 3.874, 7.994], [4.685, 5.792, 8.606], [0.396, 0.261, 5.959], [1.568, 3.469, 10.401], [1.611, 2.31, 13.001], [2.661, 4.949, 5.525], [9.754, 5.168, 8.899], [0.123, 4.007, 5.726], [1.217, 5.18, 16.661], [5.835, 5.516, 15.646], [2.959, 4.51, 12.358], [7.788, 7.314, 10.366], [7.172, 8.71, 6.407], [7.904, 6.864, 11.922], [4.142, 2.724, 10.867], [8.358, 9.813, 6.038], [4.127, 9.036, 5.914], [3.829, 6.07, 5.832], [2.122, 2.226, 5.531], [5.297, 7.668, 11.225], [4.607, 1.196, 10.698], [5.762, 9.239, 5.741], [9.623, 8.822, 9.277], [8.829, 4.742, 17.001], [7.447, 3.263, 17.546], [9.637, 0.684, 14.482], [3.846, 9.499, 21.23], [0.345, 5.618, 22.71], [2.094, 1.663, 22.334], [2.75, 8.426, 17.725], [7.342, 4.255, 21.24], [5.527, 5.784, 18.593], [2.095, 6.915, 22.338], [9.085, 5.665, 20.759], [7.347, 8.063, 22.765], [9.082, 0.415, 20.747], [0.344, 8.061, 22.761], [3.427, 3.442, 15.979], [0.344, 4.252, 21.236], [6.977, 1.597, 18.412], [5.707, 4.373, 12.281], [6.132, 6.832, 16.549], [5.597, 8.385, 20.95], [4.264, 2.58, 13.489], [2.093, 5.664, 20.755], [1.283, 7.254, 18.261], [0.222, 3.432, 16.877], [7.342, 2.81, 22.763], [7.344, 9.501, 21.231], [9.091, 3.139, 20.947], [9.005, 5.96, 18.653], [9.094, 8.385, 20.947], [0.343, 9.5, 21.232], [7.339, 0.368, 22.705], [1.48, 2.659, 18.149], [7.546, 8.399, 17.048], [0.231, 4.741, 19.079], [9.09, 1.664, 22.333], [5.593, 3.138, 20.949], [2.191, 0.924, 18.676], [5.596, 5.667, 20.757], [3.966, 0.676, 15.455], [3.896, 4.481, 19.149], [0.506, 7.017, 15.883], [4.073, 1.572, 18.514], [3.846, 0.365, 22.704], [2.096, 3.136, 20.944], [0.345, 2.808, 22.756], [9.02, 0.42, 18.567], [5.592, 0.416, 20.745], [3.845, 8.06, 22.761], [7.236, 6.95, 18.774], [2.095, 8.385, 20.946], [0.314, 10.25, 19.135], [5.596, 6.914, 22.343], [5.778, 9.8, 16.667], [3.361, 7.136, 14.098], [5.592, 1.661, 22.334], [10.402, 8.68, 14.736], [3.874, 9.507, 19.115], [0.336, 0.368, 22.703], [5.466, 0.27, 18.588], [7.362, 4.403, 19.119], [2.161, 5.396, 18.565], [8.9, 10.028, 16.832], [9.332, 3.49, 15.021], [9.262, 2.257, 17.698], [7.341, 5.618, 22.721], [9.093, 6.916, 22.343], [3.841, 2.808, 22.763], [3.844, 4.252, 21.238], [2.091, 0.413, 20.751], [9.449, 6.242, 14.895], [3.844, 5.618, 22.712], [3.874, 6.799, 18.302], [1.08, 2.28, 15.421], [7.383, 9.623, 18.987], [9.403, 4.6, 11.8], [3.765, 7.936, 11.881], [7.973, 8.57, 15.117], [0.746, 8.326, 13.392], [8.971, 7.683, 14.268], [3.023, 2.196, 14.849], [4.401, 8.681, 14.612], [1.403, 6.942, 13.839], [8.672, 4.976, 15.229], [4.527, 5.683, 14.742], [5.825, 4.426, 16.931], [2.113, 10.197, 17.174], [6.834, 4.858, 13.11], [9.24, 9.764, 15.237], [10.217, 2.28, 13.883], [9.373, 7.397, 17.327], [9.064, 2.244, 12.285]]}, "structure_after_r2SCAN": {"cell_angstrom": [10.5, 10.5, 28.0], "elements": "O O Si O O O O Si O O O Si O O O Si O Si Si O O O O O O O Si O Si Si O O O Si O O Si O Si O Si O O O O Si O O Si O Si O O O O Si O O Si O O Si Si O O Si Si O Si Si O O O Hf O Hf O Hf Hf Hf Hf Hf O O O O O Hf O O O O O O O Hf O Hf O Hf O Hf O O Hf O Hf O Hf O O O Hf O O O O Hf O O O O O Hf O Hf Hf O O O Hf O Hf O O O O Hf O Hf O O O O O O Be O O Be Be Ta O O Be O O O Be Be Ta O O", "tags": "0111011001111001111101001101100101010000011001100000110001111011000011011112221212222212111212112221222111221211112221221212112112111111222221211111111111111111111", "positions_angstrom": [[8.967, 6.445, 8.278], [7.943, 10.455, 12.532], [1.398, 3.671, 11.928], [5.096, 6.874, 9.809], [9.405, 0.626, 8.164], [8.038, 5.297, 12.381], [9.235, 4.85, 10.332], [9.169, 3.607, 6.409], [5.308, 5.463, 5.45], [5.81, 10.644, 13.857], [5.878, 9.179, 11.353], [4.782, 10.026, 14.929], [0.018, 4.266, 12.531], [7.286, 8.563, 8.041], [1.901, 3.538, 7.691], [8.673, 0.967, 11.504], [7.928, 0.562, 10.096], [2.001, 4.342, 9.082], [9.347, 10.428, 9.561], [2.694, 9.377, 9.702], [4.008, 9.13, 7.53], [3.568, 4.805, 9.288], [6.119, 5.39, 7.882], [0.86, 5.498, 8.951], [3.552, 0.188, 11.59], [2.223, 8.021, 15.602], [3.455, 10.267, 8.526], [6.699, 5.235, 14.551], [2.761, 9.277, 11.332], [6.698, 5.622, 6.331], [3.082, 10.198, 5.368], [10.146, 0.442, 10.909], [2.336, 0.606, 7.702], [6.337, 10.402, 12.353], [7.866, 4.524, 5.984], [9.054, 7.786, 12.591], [9.377, 0.523, 6.537], [7.292, 7.122, 5.975], [1.704, 3.716, 6.088], [3.676, 7.601, 5.235], [1.979, 0.696, 6.107], [1.554, 8.916, 12.321], [6.324, 6.939, 12.326], [3.804, 6.419, 7.415], [4.608, 0.813, 9.048], [4.151, 3.68, 12.182], [5.902, 1.209, 11.494], [8.884, 2.026, 6.084], [8.414, 7.812, 8.952], [9.402, 3.874, 7.994], [4.685, 5.792, 8.606], [0.396, 0.261, 5.959], [1.453, 3.427, 10.326], [1.392, 2.31, 12.898], [2.661, 4.949, 5.525], [9.754, 5.168, 8.899], [0.123, 4.007, 5.726], [0.997, 5.444, 16.517], [5.45, 5.783, 15.45], [2.733, 4.561, 12.261], [7.751, 7.324, 10.342], [7.172, 8.71, 6.407], [7.982, 6.846, 11.858], [3.97, 2.709, 10.871], [8.358, 9.813, 6.038], [4.127, 9.036, 5.914], [3.829, 6.07, 5.832], [2.122, 2.226, 5.531], [5.312, 7.66, 11.217], [4.508, 1.214, 10.688], [5.762, 9.239, 5.741], [9.585, 8.848, 9.339], [8.461, 5.001, 16.842], [7.055, 3.546, 17.332], [9.414, 0.907, 14.389], [3.452, 9.825, 21.048], [-0.05, 5.944, 22.528], [1.699, 1.989, 22.151], [2.467, 8.827, 17.392], [6.947, 4.581, 21.058], [5.14, 6.084, 18.385], [1.7, 7.241, 22.156], [8.69, 5.992, 20.576], [6.952, 8.389, 22.582], [8.687, 0.741, 20.565], [-0.051, 8.387, 22.578], [3.327, 3.167, 16.055], [-0.051, 4.578, 21.053], [6.578, 1.862, 18.14], [5.448, 4.543, 12.123], [5.773, 7.099, 16.343], [5.202, 8.711, 20.767], [4.065, 2.743, 13.498], [1.698, 5.99, 20.572], [0.979, 7.669, 17.908], [-0.141, 3.769, 16.765], [6.947, 3.136, 22.58], [6.949, 9.827, 21.048], [8.696, 3.465, 20.764], [8.58, 6.221, 18.483], [8.698, 8.711, 20.764], [-0.052, 9.826, 21.049], [6.944, 0.694, 22.522], [1.028, 2.94, 18.054], [7.194, 8.646, 16.878], [-0.14, 5.118, 18.876], [8.695, 1.99, 22.15], [5.198, 3.464, 20.766], [1.81, 1.243, 18.522], [5.201, 5.993, 20.574], [3.488, 0.488, 15.035], [3.503, 4.834, 18.961], [0.22, 7.258, 15.76], [3.7, 1.863, 18.462], [3.451, 0.691, 22.521], [1.701, 3.462, 20.761], [-0.05, 3.134, 22.573], [8.641, 0.708, 18.365], [5.196, 0.742, 20.562], [3.45, 8.386, 22.578], [6.828, 7.253, 18.591], [1.7, 8.712, 20.764], [-0.072, 10.541, 18.959], [5.201, 7.24, 22.161], [5.351, 9.964, 16.511], [2.951, 7.315, 13.832], [5.197, 1.987, 22.151], [10.091, 8.859, 14.583], [3.477, 9.803, 18.932], [-0.059, 0.694, 22.521], [5.083, 0.556, 18.412], [6.957, 4.676, 18.928], [1.814, 5.824, 18.404], [8.543, 10.275, 16.653], [8.985, 3.724, 14.859], [8.879, 2.547, 17.525], [6.946, 5.944, 22.538], [8.698, 7.242, 22.16], [3.446, 3.134, 22.58], [3.45, 4.578, 21.055], [1.696, 0.739, 20.568], [9.084, 6.486, 14.844], [3.449, 5.944, 22.53], [3.516, 7.143, 18.046], [0.822, 2.692, 15.296], [7.001, 9.922, 18.816], [9.15, 4.37, 11.724], [3.737, 7.894, 11.755], [7.658, 8.793, 14.928], [0.271, 8.211, 13.142], [8.726, 7.904, 14.206], [2.753, 2.197, 14.749], [4.353, 8.63, 14.313], [0.997, 6.907, 13.782], [8.301, 5.211, 15.042], [4.098, 5.866, 14.59], [5.436, 4.715, 16.749], [1.734, 10.603, 16.958], [6.52, 5.234, 12.914], [8.948, 9.983, 15.079], [9.992, 2.512, 13.821], [9.009, 7.65, 17.204], [8.844, 2.456, 12.118]]}, "run_times": ["melt and quench of 2 cells with the learned potential PET-MAD, 64 runs (163 atoms): 3,108 to 7,064 s each on 4 vCPUs (AMD EPYC).", "r²SCAN relaxation, 128 runs (163 atoms): 104 to 1,560 s each on 16 vCPUs (AMD EPYC, Intel Xeon).", "HSE06 single point, 4 runs (163 atoms): 369 to 661 s each on 16 vCPUs (AMD EPYC, Intel Xeon)."]}